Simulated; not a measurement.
{"formula": "HgS2O7", "space_group": "P2_1/c", "property": "electric field gradients and quadrupole couplings", "method": {"name": "r²SCAN", "program": "dft", "known_error": "These runs use's own PAW data, which differ from the ground state's."}, "notes": ["The gradients are for atoms at rest. Vzz is the tensor's principal value of largest size. A coupling is the size of eQVzz/h, for the isotope's tabulated quadrupole moment Q (Stone, IAEA, INDC(NDS)-0833, 2021). A site's number counts its element's sites in the structure's order.", "Spin–orbit coupling is left out, which can move the gradients at and beside Hg. In our tests it moved some heavy elements' by next to nothing, and Bi's in Bi₂Se₃ by over half.", "We haven't compared a gradient at Hg with measurement, so the known error doesn't cover it.", "The remaining notes are on the crystal's structure and ground state.", "The gap in r²SCAN is typically 20 to 30% too narrow, by our tests."], "values": {"sites": {"Hg": {"Vzz_1e21_V_per_m2": -7.64, "asymmetry": 0.31, "Vzz_axis": "towards a neighbouring O", "isotope": "201Hg", "quadrupole_coupling_size_MHz": 71.5, "highest_NQR_line_MHz": 36.3}, "S1": {"Vzz_1e21_V_per_m2": 7.62, "asymmetry": 0.13, "isotope": "33S", "quadrupole_coupling_size_MHz": 12.8, "highest_NQR_line_MHz": 6.41}, "S2": {"Vzz_1e21_V_per_m2": 7.81, "asymmetry": 0.15, "isotope": "33S", "quadrupole_coupling_size_MHz": 13.1, "highest_NQR_line_MHz": 6.57}, "O1": {"Vzz_1e21_V_per_m2": 13.1, "asymmetry": 0.09, "isotope": "17O", "quadrupole_coupling_size_MHz": 8.12, "highest_NQR_line_MHz": 2.43}, "O2": {"Vzz_1e21_V_per_m2": 12.8, "asymmetry": 0.37, "isotope": "17O", "quadrupole_coupling_size_MHz": 7.95, "highest_NQR_line_MHz": 2.33}, "O3": {"Vzz_1e21_V_per_m2": 13.2, "asymmetry": 0.17, "isotope": "17O", "quadrupole_coupling_size_MHz": 8.2, "highest_NQR_line_MHz": 2.45}, "O4": {"Vzz_1e21_V_per_m2": 13.4, "asymmetry": 0.32, "isotope": "17O", "quadrupole_coupling_size_MHz": 8.27, "highest_NQR_line_MHz": 2.43}, "O5": {"Vzz_1e21_V_per_m2": 17.2, "asymmetry": 0.79, "isotope": "17O", "quadrupole_coupling_size_MHz": 10.6, "highest_NQR_line_MHz": 2.92}, "O6": {"Vzz_1e21_V_per_m2": 13.8, "asymmetry": 0.4, "isotope": "17O", "quadrupole_coupling_size_MHz": 8.54, "highest_NQR_line_MHz": 2.49}, "O7": {"Vzz_1e21_V_per_m2": 13.2, "asymmetry": 0.14, "isotope": "17O", "quadrupole_coupling_size_MHz": 8.15, "highest_NQR_line_MHz": 2.44}}}, "structure": {"cell": {"a": 5.225, "b": 13.029, "c": 9.611, "beta": 120.54}, "sites": [["Hg", "4e", 0.1398, 0.1573, 0.326], ["S", "4e", 0.2647, 0.6777, 0.5944], ["S", "4e", 0.3632, 0.0196, 0.6915], ["O", "4e", 0.0176, 0.1687, 0.0547], ["O", "4e", 0.2049, 0.5159, 0.2699], ["O", "4e", 0.2233, 0.1068, 0.5853], ["O", "4e", 0.2467, 0.7383, 0.7168], ["O", "4e", 0.3161, 0.5598, 0.6614], ["O", "4e", 0.4504, 0.5615, 0.1202], ["O", "4e", 0.4821, 0.2023, 0.9225]], "relaxed_in": "r²SCAN", "starting_structure": "a calculated one from the Materials Project"}, "ground_state": {"method": "r²SCAN", "program": "dft", "energy_above_hull_meV_per_atom": 0, "magnetic_order": "none"}, "run_times": {"this_property": ["r²SCAN single point with electric field gradients (40 atoms, 72 k-points): 1.9 min on 4 vCPUs (Intel Xeon)."]}}